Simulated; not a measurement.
{"formula": "CrSbTe", "space_group": "P2_13", "property": "magnetic ordering temperature, exchange couplings and magnons", "method": {"name": "r²SCAN fit to collinear orders' energies, with a classical Monte Carlo", "program": "The DFT code and UppASD 6.0.2", "known_error": "On insulators in our tests, it came within a quarter of the measured ordering temperature for 8 of 17, and was mostly too high."}, "notes": ["The couplings are from the energies of collinear orders, with the relaxed crystal held. 12 runs were made, in cells of up to 24 atoms. The k-meshes have 27 to 54 points.", "The magnons are from linear spin-wave theory without anisotropy.", "The Curie–Weiss temperature is much rougher than an ordering temperature, and can have the wrong sign where couplings compete.", "A coupling's neighbours are the number of such pairs that an atom of its first site has, on average.", "With the same couplings, quantum spins S would have mean-field and Curie–Weiss temperatures (S + 1)/S times as large as these classical ones.", "For Cr, Mn, Fe and Ni, r²SCAN's couplings are about 1.2 to 2.2 times too strong (judging by Alaei et al., arXiv:2504.15764). Classical spins order too low, which partly hides that in the temperature.", "The values leave out spin–orbit coupling.", "The remaining notes are on the crystal's structure and ground state.", "r²SCAN can choose the wrong magnetic order, or give one to a crystal that really has none."], "caution": "The crystal's structure or ground state is in some doubt; see the notes after the results.", "structure": {"cell": {"a": 6.674}, "sites": [["Cr", "4a", 0.2494, 0.2494, 0.2494], ["Sb", "4a", 0.6262, 0.6262, 0.6262], ["Te", "4a", 0.8705, 0.8705, 0.8705]], "relaxed_in": "r²SCAN", "starting_structure": "a guess, made by putting other elements into a known structure and scaling its cell"}, "values": {"curie_temperature_K": 286, "mean_field_temperature_K": 377, "curie_weiss_temperature_K": 377, "model_keeps_the_order": true, "magnon_bandwidth_meV": 94, "spin_wave_stiffness_meV_Å2": 206, "exchange_stiffness_pJ_per_m": 3.3, "mean_spins_with_what_they_induce_μB": {"Cr": 3.0}, "chief_couplings": [{"pair": "Cr–Cr", "distance_Å": 4.72, "neighbours": 12, "J_meV": 9.0}, {"pair": "Cr–Cr", "distance_Å": 6.67, "neighbours": 6, "J_meV": -1.4}, {"pair": "Cr–Cr", "distance_Å": 8.17, "neighbours": 6, "J_meV": -0.9}, {"pair": "Cr–Cr", "distance_Å": 8.17, "neighbours": 6, "J_meV": 0.5}]}, "ground_state": {"method": "r²SCAN", "program": "dft", "energy_above_hull_meV_per_atom": 39, "magnetic_order": "ferromagnetic"}, "notes_on_the_results": {"notes": ["They are fitted to E = −Σ J e·e over pairs of unit vectors, so a positive J favours parallel spins. There are 5 couplings, out to 8.2 Å, which take in those of longer bonds. The fit misses the energies by 0.64 meV per spin, where those energies span 71 meV per spin.", "All of one atom's couplings add up to: Cr +97.4 meV.", "In the model this order is stable against every small turn, so no spiral, canting or other order lies lower.", "The remaining notes are on the crystal's structure and ground state.", "Without a U, the gap in r²SCAN of a compound with moments on an open d shell can be several times too narrow."]}, "run_times": {"this_property": ["r²SCAN single point, 3 runs (spin-polarised): from 21 s to 35 s (both of those: 12 atoms, 54 k-points) on 4 vCPUs (AMD EPYC), summing to 87 s.", "r²SCAN single point, 9 runs (24 atoms, spin-polarised): from 16 s (3×3×3 k-mesh) to 37 s (36 k-points) on 16 vCPUs (AMD EPYC), summing to 4.2 min.", "UppASD, classical Heisenberg Monte Carlo temperature scan with the model's ground state and spin waves (4 spins and 60 couplings per cell, supercells of some thousands of spins): 18 s on 16 vCPUs (AMD EPYC).", "Together these used 77 vCPU-minutes."]}}